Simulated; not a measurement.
{"formula": "TlCuPdF5", "space_group": "Imma", "property": "band gap", "method": {"name": "HSE06, without phonons or spin–orbit coupling", "program": "dft", "known_error": "In our tests on 44 magnetic insulators of 3d metals, HSE06 missed the measured gap, mostly an edge of absorption, by 0.7 eV on average, and was usually too wide."}, "notes": ["Spin–orbit coupling, which is left out, may narrow this gap.", "In our tests on 202 insulators with thallium, it took 0.15 eV off the gap in the median, and up to 1.0.", "HSE06 with spin–orbit coupling isn't set up here for magnets.", "The remaining notes are on the crystal's structure and ground state.", "Without a U, r²SCAN can turn an insulating oxide or halide with moments into a metal.", "r²SCAN can give a metal moments that are too large, or that the real one lacks, and can choose the wrong order."], "structure": {"cell": {"a": 6.287, "b": 7.23, "c": 10.894}, "sites": [["Tl", "4e", 0, 0.25, 0.5837], ["Cu", "4a", 0, 0, 0], ["Pd", "4c", 0.25, 0.25, 0.25], ["F", "4e", 0, 0.25, 0.9454], ["F", "16j", 0.2454, 0.0578, 0.1209]], "relaxed_in": "r²SCAN", "starting_structure": "a calculated one, made by putting other elements into a structure from the Materials Project or the Crystallography Open Database and relaxing it with the learned potential PET-OMat"}, "values": {"band_gap_eV": 2.13, "gap_type": "direct", "valence_top_at": "Γ", "conduction_bottom_at": "Γ", "least_direct_gap_eV": 2.13, "band_gap_with_spin_orbit_eV": null, "sizes_of_the_largest_moments_within_atomic_spheres_μB": {"Cu": 0.83}}, "ground_state": {"method": "r²SCAN", "program": "dft", "energy_above_hull_meV_per_atom": 21, "band_gap_eV": 0.0, "band_gap_with_spin_orbit_eV": 0.0, "magnetic_order": "antiferromagnetic"}, "notes_on_the_results": {"notes": ["The structure was relaxed as a metal's, since r²SCAN leaves it no gap."]}, "run_times": {"this_property": ["HSE06 single point with band energies, 2 runs (16 atoms, 75 k-points, spin-polarised): 60 s (bands at 4 k-points) and 68 s (bands at 6 k-points) on 16 vCPUs (AMD EPYC)."]}}